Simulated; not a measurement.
{"formula": "AmZr2F11", "space_group": "Ibam", "property": "magnetic ordering temperature, exchange couplings and magnons", "method": {"name": "r²SCAN fit to collinear orders' energies, with a classical Monte Carlo", "program": "The DFT code and UppASD 6.0.2", "known_error": "Our tests had too few crystals with such spins to give its error."}, "notes": ["These values belong to the calculated collinear order, which may well not be the real one, and another order would have others.", "The couplings are from the energies of collinear orders, with the relaxed crystal held. 12 runs were made, in cells of up to 56 atoms. The k-meshes have 24 to 45 points.", "The Curie–Weiss temperature is much rougher than an ordering temperature, and can have the wrong sign where couplings compete.", "With the same couplings, quantum spins S would have mean-field and Curie–Weiss temperatures (S + 1)/S times as large as these classical ones.", "The remaining notes are on the crystal's structure and ground state.", "Nearly all the compounds of Am from which the hull is built are copies of like elements' compounds, so a missing competing phase is likelier than usual.", "A partly filled 5f shell has several states in r²SCAN, and a calculation can end in one that is up to 0.1 eV per atom above the lowest, with another gap and another ranking of the magnetic orders. In our tests against measurement, r²SCAN bound trivalent americium too weakly, by about 0.8 eV for each Am atom, and tetravalent by 0.4. So it can make americium divalent where it really isn't.", "The ground state's moments on americium are the spins alone, without the orbital moments that spin–orbit coupling brings. In trivalent americium, the usual kind, the orbital moment cancels the spin, so americium may really have no moment.", "r²SCAN puts the filled 5f levels of americium too high and the empty ones too low, so the real gap may be much wider than r²SCAN's, as it was by 1.5 to 2 eV in our tests of three dioxides.", "The ground state's two gaps alone don't show whether spin–orbit coupling has inverted the bands.", "With spin–orbit coupling a gap in r²SCAN is usually too narrow, unless the bands are inverted, so it needn't be nearer the real one than the gap without.", "r²SCAN can choose the wrong magnetic order, or give one to a crystal that really has none."], "caution": "Some of these results are doubtful; see the notes after them.", "structure": {"cell": {"a": 7.796, "b": 10.074, "c": 10.955}, "sites": [["Am", "4a", 0, 0, 0.25], ["Zr", "8j", 0.1344, 0.3187, 0], ["F", "4d", 0.5, 0, 0], ["F", "8j", 0.1276, 0.7197, 0], ["F", "16k", 0.1056, 0.1825, 0.136], ["F", "16k", 0.234, 0.0786, 0.37]], "relaxed_in": "r²SCAN", "starting_structure": "a guess, made by putting other elements into another crystal's structure, with its cell estimated from like compounds, by learned potentials and a fit to DFT's volumes"}, "values": {"curie_temperature_K": null}, "ground_state": {"method": "r²SCAN", "program": "dft", "energy_above_hull_meV_per_atom": 14, "magnetic_order": "ferromagnetic", "kind_of_order_is_decided_in_this_method": false}, "notes_on_the_results": {"notes": ["Because of the f moments of Am, none of the figures below is given as a value.", "They are fitted to E = −Σ J e·e over pairs of unit vectors, so a positive J favours parallel spins. There are 4 couplings, out to 8.4 Å, which take in those of longer bonds. Of the couplings, 1 is too small to tell from none, and taken as none. The fit misses the energies by 0.00 meV per spin, where those energies span 0.18 meV per spin. The spins are Am 6.0 μB, by the orders' net moments. Spin–orbit coupling is left out, and the functional describes the f moments of Am badly, so what follows may be far from the truth.", "The chief couplings in meV, each with the first atom's number of such neighbours: Am–Am 0.00 (2 at 5.48 Å), 0.00 (4 at 6.37 Å), +0.02 (8 at 8.40 Å).", "All of one atom's couplings add up to: Am +0.18 meV.", "In the model this order is stable against every small turn, so no spiral, canting or other order lies lower.", "In a classical Monte Carlo (UppASD) it orders at 0.56 K, against 0.69 K in mean field. The order's stiffness depends on distant couplings, which stand in for all longer ones, so the Monte Carlo's figure is rough. The Curie–Weiss temperature is +0.69 K for these classical spins.", "Magnons, by UppASD's linear spin-wave theory without anisotropy: their band is 0.12 meV wide, and the stiffness D of ħω = Dq² is 0.66 meV Å², the geometric mean of three principal values that run from 0.46 to 0.81. That is an exchange stiffness A of 0.01 pJ/m. But the long waves depend too much on distant couplings for that to be given as a value.", "The remaining notes are on the crystal's structure and ground state.", "The magnetic order is undecided, since the lowest states are too close to rank with confidence."]}, "run_times": {"this_property": ["r²SCAN single point, 12 runs (spin-polarised): from 17 s (28 atoms, 45 k-points) to 3.2 min (56 atoms, 30 k-points) on 16 vCPUs, summing to 18 min.", "UppASD, classical Heisenberg Monte Carlo temperature scan with the model's ground state and spin waves (2 spins and 14 couplings per cell, supercells of some thousands of spins): 15 s on 16 vCPUs (Intel Xeon).", "Together these used 4.9 vCPU-hours."]}}